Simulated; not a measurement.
{"formula": "Ba6Ga2O", "space_group": "P2_1/c", "property": "magnetic ground state among collinear orders", "method": {"name": "r²SCAN", "program": "dft", "known_error": "On metals with no moment on V to Ni or in an f shell in our tests, it told rightly whether a magnet has a net moment or is an antiferromagnet in 4 of 7, gave moments to 7 of 18 that have no magnetic order, and made weak magnets' moments several times too large. Its competing phases and elements may have used one too. Put on one zero, their energies agreed within 0.13 meV per atom in nine of ten, but about one magnetic run in fifty ended in another state."}, "notes": ["The moments are spins alone, and a site's is that within a sphere whose radius is about 0.4 of its atom's shortest bond.", "r²SCAN can give a metal moments that are too large, or that the real one lacks, and can choose the wrong order."], "caution": "Some of these results are doubtful; see the notes after them.", "structure": {"cell": {"a": 7.72, "b": 8.075, "c": 13.543, "beta": 124.61}, "sites": [["Ba", "4e", 0.1327, 0.0209, 0.2356], ["Ba", "4e", 0.2392, 0.7153, 0.0518], ["Ba", "4e", 0.3389, 0.1908, 0.054], ["Ga", "4e", 0.2729, 0.0652, 0.7483], ["O", "2a", 0, 0, 0]], "relaxed_in": "r²SCAN", "starting_structure": "a calculated one from the Alexandria database"}, "values": {"magnetic_order": "ferromagnetic", "kind_of_order_is_decided_in_this_method": false, "net_moment_μB_per_formula_unit": 1.09, "magnetisation_T": 0.037, "site_moments_μB": {"Ga": 0.05}, "spin_polarisation_at_fermi_level_percent": -2, "list_of_orders": [{"order": "parallel spins", "energy_meV_per_magnetic_atom": 0}, {"order": "no moments", "energy_meV_per_magnetic_atom": 60}]}, "ground_state": {"method": "r²SCAN", "program": "dft", "energy_above_hull_meV_per_atom": 17}, "notes_on_the_results": {"notes": ["By their coarse meshes of k-points, the list's energies can be several meV off.", "The polarisation is averaged over about 0.1 eV, and is negative since it favours the minority spin.", "The magnetic order is undecided, since no order with opposed spins was tried. The values are for parallel spins.", "This is the lowest state found from two collinear starts. The list's distances and energies, per magnetic atom, are from rougher runs with fewer k-points, on the structure relaxed from parallel spins. With the two compared states relaxed and with the full k-points, the best other state lies 54 meV per magnetic atom higher. Most of the moment lies outside the spheres of the atoms that count as magnetic, so these energies aren't couplings between those atoms' spins. The atoms that count as magnetic here are 1/3 of the Ba and all of the Ga.", "It isn't a half-metal: the minority spin has a gap of 0.06 eV, but the Fermi level lies 0.23 eV below it."]}}